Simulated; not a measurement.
{"material": "amorphous SiO₂/largely crystalline HfO₂ with an oxide layer of 75% P and 25% Ti", "family": "dipole layers between amorphous silica and largely crystalline hafnia", "design": {"dopant": "P", "codopant": "Ti", "share": 25}, "added_cations_1e14_per_cm2": {"P": 5.44, "Ti": 1.81}, "method": "Learned potentials made this structure. NEP89 quenched the two films, and PET-MAD relaxed them, and then, with every mass set to 25 u, melted the middle of the stack at 5000 K, held it at 3200 K for 4.5 ps, cooled it to 1400 K in 9 ps and then to 100 K, and relaxed it. r²SCAN at 500 eV (PAW, Γ point, dipole correction) then relaxed it for up to 12 steps, towards 0.12 eV/Å. Atoms tagged 0 stayed where the potentials put them, and those tagged 2 moved as one body. The undoped stacks' and crystalline oxides' values were calculated beforehand in the DFT code, with the same PAW files. A threshold shift is the vacuum step of a blank, which is the same stack with a layer of HfO₂, less this stack's. Each film's order is measured by the strongest Bragg peak of its outermost 12 cations, which is 1 in a perfect crystal. With only that many atoms, even a glass has a sizeable peak by chance. They are mostly atoms that are held during the melt, so either film can be less ordered nearer the layer. A cell counts only if a chain of bonds to oxygen joins the silica to the hafnia. By our own rule, a bond is within 1.25 times the sum of two covalent radii, or 3.1 Å for Ag, Cd, Hg, Tl, Pb, Bi and Po. This test wasn't applied to the blank's cells, or to those of the check against measurements. In trials with P alone, no chain of bonds joined the silica to the hafnia in 3 of 16 cells. The shift of such a cell is that of two separate faces with the oxide between them, and not of a bonded gate stack.", "check_against_measurements": "This method missed its check: for six elements, differences between mean shifts were 0.32 V off, where 0.25 was allowed and predicting no change gives 0.44. That supports a large change's direction, and not its size. The other quantities are unchecked. No measured shift was compared for P. Measured with Ti alone, in other stacks: about +0.25 V for 1 nm of its oxide (Maeng et al., Applied Physics Letters 96, 082905, 2010).", "limits": "There is no silicon channel, gate metal or fixed charge, and the layer was put at the interface by hand. The potentials have no explicit long-range electrostatics. PET-MAD's energies favour large dipoles more than r²SCAN's do, so it probably exaggerates differences between layers. The slab's free faces can set its gap. The melt's height is fixed by an assumed volume for each oxide, which the added thickness mostly repeats.", "zero_of_the_shifts": "The blank only adds HfO₂ to HfO₂, which should shift nothing, yet its vacuum step lies 0.26 ± 0.05 V from that of the stack with no layer, for an unknown cause. So the zero of these shifts is unsure by about that much, and those from the blank were mostly more negative than the measured ones.", "threshold_shift_of_all_cells_V": {"mean": -0.419, "standard_error": 0.09, "cells": 112, "mean_from_the_stack_with_no_layer": -0.178}, "r2SCAN": {"vacuum_step_hafnia_less_silica_eV": -0.095, "slab_gap_eV": 2.423, "highest_filled_state_shares": {"Si": 0.0, "O": 0.94, "Hf": 0.06, "P": 0.0, "Ti": 0.0}, "lowest_empty_state_shares": {"Si": 0.01, "O": 0.2, "Hf": 0.02, "P": 0.01, "Ti": 0.77}, "threshold_shift_V": -1.445, "largest_force_left_eV_per_angstrom": 0.038, "dopants": {"P": {"effective_coordination_number": 3.95, "oxygen_bond_angstrom": 1.538, "share_of_its_oxygens_on_Si": 0.04, "share_of_its_oxygens_on_Hf": 0.78}, "Ti": {"effective_coordination_number": 4.69, "oxygen_bond_angstrom": 1.905, "share_of_its_oxygens_on_Si": 0.2, "share_of_its_oxygens_on_Hf": 0.5}}, "strongest_Bragg_peak_of_the_outermost": {"Hf": 0.99, "Si": 0.49}, "fewest_bonds_to_cut_to_part_the_films": 7, "Si_O_Si_bridges": 46, "oxygens_on_one_Si": 4, "O_O_bonds": 0}, "structure_from_the_learned_potentials": {"cell_angstrom": [10.5, 10.5, 31.0], "elements": "Si O Si O O O O Si Si Si O Si Si O O O O O Si O O O Si Si O O Si O O Si Si O Si O O O O O Si O O Si O O O O O Si Si O O O O Si Si O O O O O O Si Si O O O O Si O Si O O O Hf Hf O Hf Hf O Hf Hf O O O O O O O O O Hf Hf Hf O O O O O O O Hf Hf Hf Hf O O O O Hf O O O Hf O O Hf O O O O O Hf O O O O O Hf O O O O Hf O Hf Hf Hf Hf O O O O O Hf O O O O P O O O P Ti O O P O P O O P O O O O O O Ti O P", "tags": "111110010000110110011101010101100001001110000101001011000001110010111011222111211211211111222111121211121212111112122212112122121112111112111221111111111111111111111111111", "positions_angstrom": [[7.216, 7.014, 10.155], [9.318, 9.553, 13.018], [1.059, 4.162, 10.793], [3.219, 1.543, 12.469], [7.145, 0.26, 10.164], [4.228, 0.771, 6.4], [3.615, 0.023, 8.755], [10.197, 6.632, 10.491], [8.544, 1.323, 6.516], [1.654, 8.799, 7.02], [7.317, 7.693, 6.497], [6.32, 3.353, 6.552], [7.048, 5.777, 12.792], [7.062, 3.15, 10.512], [10.498, 6.438, 8.941], [8.163, 6.94, 13.138], [8.747, 7.356, 10.592], [3.289, 8.769, 6.851], [4.272, 9.977, 7.37], [6.26, 8.315, 10.103], [0.607, 0.654, 12.777], [6.631, 6.005, 11.264], [1.027, 1.058, 6.231], [5.704, 3.203, 9.568], [3.034, 5.487, 8.417], [4.632, 2.184, 10.261], [7.544, 6.204, 7.14], [7.739, 8.664, 14.943], [8.376, 9.32, 8.38], [4.657, 1.409, 11.683], [7.271, 2.781, 12.095], [3.107, 3.1, 7.526], [0.102, 6.146, 7.362], [7.594, 2.522, 5.967], [7.888, 10.376, 6.1], [8.532, 1.719, 12.39], [9.104, 5.886, 6.833], [1.35, 9.315, 8.562], [1.727, 1.498, 11.855], [9.626, 0.188, 10.524], [10.256, 5.088, 11.069], [2.081, 4.222, 8.061], [1.308, 1.248, 7.837], [0.946, 4.78, 7.054], [2.177, 1.953, 5.453], [0.991, 2.918, 11.813], [8.712, 1.345, 8.16], [6.27, 9.651, 10.99], [7.343, 9.203, 7.1], [6.665, 4.953, 6.56], [5.895, 2.018, 12.56], [1.139, 9.95, 5.973], [4.866, 10.331, 11.378], [3.614, 5.602, 9.967], [8.544, 0.18, 9.284], [5.803, 9.532, 7.492], [6.145, 2.661, 8.03], [0.892, 7.412, 6.712], [7.179, 6.339, 8.719], [3.535, 5.871, 13.133], [1.208, 3.601, 9.291], [9.529, 0.443, 12.142], [2.012, 0.276, 8.948], [4.918, 3.121, 5.715], [2.458, 4.952, 10.995], [10.025, 1.533, 5.871], [1.786, 0.774, 10.438], [8.01, 8.576, 13.377], [4.953, 4.65, 9.766], [3.613, 2.255, 6.226], [3.638, 7.039, 10.711], [6.9, 9.228, 12.421], [2.13, 9.573, 23.698], [9.136, 7.902, 24.828], [0.397, 5.465, 23.22], [0.733, 6.048, 21.303], [9.241, 2.528, 22.538], [2.764, 6.398, 17.216], [9.145, 4.476, 23.725], [7.316, 4.077, 20.229], [5.695, 7.481, 20.986], [7.387, 6.657, 24.956], [9.042, 1.104, 20.803], [7.145, 0.976, 22.379], [5.634, 1.51, 24.402], [1.772, 6.606, 18.978], [9.304, 3.932, 20.559], [7.884, 2.837, 18.498], [4.011, 8.774, 20.624], [3.812, 3.558, 22.023], [3.877, 0.174, 24.235], [7.378, 0.174, 24.247], [5.633, 7.91, 24.822], [4.052, 0.974, 22.283], [5.755, 2.892, 20.654], [10.303, 0.659, 18.243], [4.301, 1.937, 18.902], [3.888, 9.096, 25.538], [1.135, 9.085, 20.685], [9.137, 1.506, 24.418], [0.31, 4.964, 19.683], [5.68, 4.545, 16.86], [3.859, 0.334, 20.251], [3.897, 5.469, 23.218], [3.95, 6.136, 21.153], [2.136, 1.51, 24.4], [6.921, 5.778, 21.234], [2.125, 7.003, 23.021], [4.03, 3.792, 19.674], [5.847, 2.583, 16.619], [10.105, 0.096, 15.785], [6.299, 6.42, 16.533], [2.128, 2.476, 22.574], [5.647, 4.482, 23.715], [2.032, 3.966, 19.784], [0.376, 0.172, 24.245], [5.627, 7.002, 23.016], [3.886, 6.655, 24.959], [4.768, 10.323, 17.025], [0.382, 9.092, 25.547], [2.109, 1.34, 20.629], [6.071, 1.14, 17.815], [7.376, 9.095, 25.547], [5.864, 6.256, 13.816], [2.146, 4.48, 23.717], [0.387, 6.651, 24.965], [7.442, 3.481, 22.3], [7.402, 5.466, 23.218], [0.47, 3.474, 22.307], [9.973, 4.233, 17.904], [9.322, 2.291, 16.522], [5.635, 9.575, 23.686], [8.014, 7.06, 16.066], [9.221, 6.575, 19.561], [2.197, 7.431, 20.866], [0.36, 0.318, 20.284], [5.613, 2.605, 22.682], [2.132, 7.905, 24.827], [3.753, 4.798, 17.729], [6.919, 7.642, 19.317], [0.416, 0.966, 22.39], [9.139, 6.999, 23.02], [9.13, 9.569, 23.701], [1.114, 9.668, 14.576], [7.873, 4.424, 16.58], [0.525, 7.964, 15.308], [7.963, 0.351, 17.254], [9.547, 6.003, 15.195], [8.451, 7.814, 19.161], [7.456, 4.194, 12.93], [6.054, 0.256, 19.762], [2.729, 10.339, 18.506], [4.414, 5.836, 14.361], [2.342, 7.147, 12.229], [2.222, 8.696, 13.209], [8.72, 7.992, 17.628], [0.485, 6.426, 14.933], [0.971, 6.242, 13.523], [3.35, 9.758, 17.241], [3.873, 6.796, 15.407], [5.858, 4.677, 18.908], [8.756, 3.492, 17.397], [4.656, 4.478, 15.008], [3.462, 8.26, 17.458], [0.855, 7.48, 11.192], [8.856, 9.166, 19.828], [1.35, 5.722, 15.993], [2.488, 10.059, 15.972], [7.513, 10.366, 20.839], [6.92, 8.912, 21.622], [9.427, 0.741, 16.998]]}, "structure_after_r2SCAN": {"cell_angstrom": [10.5, 10.5, 31.0], "elements": "Si O Si O O O O Si Si Si O Si Si O O O O O Si O O O Si Si O O Si O O Si Si O Si O O O O O Si O O Si O O O O O Si Si O O O O Si Si O O O O O O Si Si O O O O Si O Si O O O Hf Hf O Hf Hf O Hf Hf O O O O O O O O O Hf Hf Hf O O O O O O O Hf Hf Hf Hf O O O O Hf O O O Hf O O Hf O O O O O Hf O O O O O Hf O O O O Hf O Hf Hf Hf Hf O O O O O Hf O O O O P O O O P Ti O O P O P O O P O O O O O O Ti O P", "tags": "111110010000110110011101010101100001001110000101001011000001110010111011222111211211211111222111121211121212111112122212112122121112111112111221111111111111111111111111111", "positions_angstrom": [[7.321, 7.019, 10.149], [9.454, 9.483, 12.872], [1.148, 4.199, 10.837], [3.322, 1.526, 12.487], [7.208, 0.225, 10.241], [4.228, 0.771, 6.4], [3.615, 0.023, 8.755], [10.305, 6.676, 10.506], [8.544, 1.323, 6.516], [1.654, 8.799, 7.02], [7.317, 7.693, 6.497], [6.32, 3.353, 6.552], [7.357, 5.71, 12.727], [7.154, 3.1, 10.486], [10.498, 6.438, 8.941], [8.498, 6.856, 13.026], [8.85, 7.417, 10.546], [3.289, 8.769, 6.851], [4.272, 9.977, 7.37], [6.331, 8.292, 10.145], [0.744, 0.611, 12.72], [6.827, 5.945, 11.237], [1.027, 1.058, 6.231], [5.773, 3.165, 9.584], [3.034, 5.487, 8.417], [4.722, 2.143, 10.296], [7.544, 6.204, 7.14], [8.09, 8.489, 14.91], [8.376, 9.32, 8.38], [4.774, 1.382, 11.727], [7.423, 2.715, 12.065], [3.107, 3.1, 7.526], [0.102, 6.146, 7.362], [7.594, 2.522, 5.967], [7.888, 10.376, 6.1], [8.676, 1.656, 12.333], [9.104, 5.886, 6.833], [1.35, 9.315, 8.562], [1.833, 1.521, 11.858], [9.716, 0.181, 10.44], [10.352, 5.133, 11.104], [2.081, 4.222, 8.061], [1.308, 1.248, 7.837], [0.946, 4.78, 7.054], [2.177, 1.953, 5.453], [1.126, 2.959, 11.86], [8.712, 1.345, 8.16], [6.365, 9.592, 11.083], [7.343, 9.203, 7.1], [6.665, 4.953, 6.56], [6.033, 2.0, 12.566], [1.139, 9.95, 5.973], [4.974, 10.294, 11.476], [3.707, 5.576, 9.917], [8.544, 0.18, 9.284], [5.803, 9.532, 7.492], [6.145, 2.661, 8.03], [0.892, 7.412, 6.712], [7.179, 6.339, 8.719], [4.001, 5.862, 12.946], [1.252, 3.631, 9.328], [9.681, 0.385, 12.075], [2.012, 0.276, 8.948], [4.918, 3.121, 5.715], [2.563, 4.986, 10.993], [10.025, 1.533, 5.871], [1.855, 0.853, 10.413], [8.232, 8.477, 13.329], [5.021, 4.61, 9.731], [3.613, 2.255, 6.226], [3.78, 7.038, 10.582], [7.0, 9.094, 12.487], [2.766, 9.336, 23.552], [9.772, 7.664, 24.683], [1.033, 5.228, 23.074], [1.344, 5.835, 21.168], [9.87, 2.296, 22.406], [3.28, 6.251, 17.112], [9.782, 4.238, 23.58], [7.912, 3.869, 20.091], [6.315, 7.258, 20.85], [8.023, 6.419, 24.81], [9.672, 0.887, 20.66], [7.772, 0.75, 22.23], [6.27, 1.272, 24.257], [2.329, 6.45, 18.864], [9.911, 3.726, 20.41], [8.442, 2.709, 18.34], [4.616, 8.55, 20.52], [4.437, 3.329, 21.879], [4.513, -0.063, 24.09], [8.014, -0.064, 24.101], [6.27, 7.673, 24.676], [4.69, 0.74, 22.142], [6.373, 2.669, 20.517], [10.86, 0.571, 18.092], [4.891, 1.764, 18.778], [4.525, 8.859, 25.393], [1.741, 8.892, 20.573], [9.773, 1.268, 24.273], [0.888, 4.785, 19.544], [6.143, 4.37, 16.738], [4.486, 0.118, 20.145], [4.533, 5.231, 23.073], [4.573, 5.874, 20.979], [2.772, 1.272, 24.255], [7.542, 5.564, 21.09], [2.761, 6.765, 22.876], [4.607, 3.636, 19.604], [6.411, 2.426, 16.426], [10.579, -0.017, 15.658], [6.701, 6.257, 16.458], [2.746, 2.252, 22.443], [6.283, 4.245, 23.57], [2.61, 3.783, 19.653], [1.012, -0.066, 24.1], [6.263, 6.764, 22.87], [4.522, 6.417, 24.813], [5.273, 10.186, 16.876], [1.018, 8.854, 25.401], [2.742, 1.151, 20.509], [6.565, 1.017, 17.684], [8.012, 8.857, 25.401], [6.258, 6.222, 13.81], [2.782, 4.242, 23.571], [1.023, 6.413, 24.82], [8.074, 3.252, 22.152], [8.038, 5.229, 23.072], [1.093, 3.247, 22.164], [10.521, 4.106, 17.737], [9.822, 2.178, 16.353], [6.271, 9.337, 23.541], [8.43, 6.831, 15.944], [9.837, 6.396, 19.414], [2.802, 7.237, 20.754], [1.0, 0.133, 20.14], [6.254, 2.368, 22.542], [2.769, 7.668, 24.681], [4.27, 4.659, 17.633], [7.517, 7.416, 19.171], [1.047, 0.742, 22.249], [9.775, 6.761, 22.875], [9.766, 9.332, 23.555], [1.561, 9.556, 14.552], [8.386, 4.339, 16.461], [0.889, 7.849, 15.158], [8.494, 0.228, 17.162], [9.983, 5.83, 15.013], [9.042, 7.61, 18.992], [7.711, 4.121, 12.867], [6.637, 0.043, 19.61], [3.278, 10.164, 18.418], [4.777, 5.795, 14.242], [2.598, 7.086, 12.134], [2.56, 8.634, 13.085], [9.269, 7.741, 17.448], [0.912, 6.3, 14.844], [1.452, 6.084, 13.454], [3.894, 9.566, 17.158], [4.203, 6.773, 15.247], [6.41, 4.465, 18.772], [9.293, 3.387, 17.241], [4.991, 4.437, 14.903], [4.063, 8.08, 17.414], [1.009, 7.471, 11.188], [9.448, 8.972, 19.618], [1.765, 5.659, 15.943], [2.973, 9.809, 15.912], [8.124, 10.16, 20.675], [7.555, 8.694, 21.458], [9.937, 0.643, 16.889]]}, "notes_on_the_results": {"note": "This is one small cell. Its step scatters from cell to cell by 0.6 to 1.2 V, depending on the layer, so only the mean of many is a prediction. A state's shares are as the DFT code divides it among the atoms, and another division would give other shares. In 32 of the 112 cells in the mean, cutting 3 bonds or fewer would part the two films. The other 80 have a mean shift of −0.44 ± 0.11 V."}, "run_times": ["melt and quench of 2 cells with the learned potential PET-MAD, 64 runs (171 atoms): 2,286 to 6,537 s each on 4 vCPUs (AMD EPYC, Intel Xeon).", "r²SCAN relaxation, 127 runs (171 atoms): 95 to 1,172 s each on 16 vCPUs (AMD EPYC, Intel Xeon).", "HSE06 single point, 3 runs (171 atoms): 509 to 821 s each on 16 vCPUs (AMD EPYC, Intel Xeon)."]}